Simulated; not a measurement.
{"material": "VPt₂ on ZnO(000-1)", "family": "contacts to zinc oxide and gallium oxide", "design": {"semiconductor": "ZnO", "face": "(000-1)", "contact": "VPt2"}, "name": "VPt₂ on ZnO(000-1)", "semiconductor": "ZnO", "semiconductor_face": "(000-1)", "contact": "VPt2", "contact_structure": "relaxed from COD 1538092", "contact_space_group": "Immm", "spin": "none, so any magnetic order is left out", "terminating_element": null, "segregated_element": null, "method": "Periodic cells of alternating semiconductor and contact, each with two interfaces and its own orientation of the contact, which takes the strain. The learned potential PET-MAD chose each cell's endings and arrangement. Our DFT code then relaxed all but the semiconductor's middle in r²SCAN (PAW, 480 eV). A barrier joins r²SCAN's Fermi level to the bulk's HSE06 band edges through the electrostatic potential in that middle, with spin–orbit coupling in the valence edge. It is the named face's, and the interface energy is the mean of that face's and the opposite one's. The interface energy is against the bulk semiconductor and the strained contact, whose strain energy is the learned potential's, at the chemical potentials given, which are in the middle of any range that is left free, and against the pure element for any added atoms. That with no reservoir has each cell at the potentials that favour it least, of those that the two crystals allow. A relaxation has settled once its forces are under 0.12 eV/Å and the next step promises under 0.03 eV, or once they are under 0.35 eV/Å and two steps have gained under 0.03 eV.", "check_against_measurements": {"summary": "This method failed its comparison with measurements on such contacts. Against published electron barriers of 28 contacts on ZnO and β-Ga₂O₃, it was 0.57 eV off (root mean square), and 0.28 eV too low on average. The difference between two contacts was 0.75 eV off, which is worse than the 0.25 eV of predicting none, as it makes barriers vary with the metal far more than measured ones do. Compounds and interface energies are unchecked. That comparison came before the search was made to favour stoichiometric faces, and a rerun of most of its cases was still worse than predicting none. The calculated gaps of ZnO and β-Ga₂O₃ are only 2.50 and 4.19 eV, against a measured 3.35 (as quoted in Allen's thesis, University of Canterbury, 2008) and 4.88 (as quoted by Mock et al., Physical Review B 96, 245205, 2017), so hole barriers are probably too low. So these values are this method's, and aren't known to be a real contact's.", "properties": {}}, "notes": ["on this polar face the barrier is rough, as the potential's slope in the semiconductor's middle is followed in a straight line to the face", "every interface is clean and at 0 K; the search lets the outer 3 to 4 Å of each crystal mix, which for a reactive metal can take up most or all of the contact, as that may be only 11 Å thick", "the search is short and can miss the lowest arrangement, and the barriers have no image lowering or band bending", "the k-mesh is shifted to leave out the zone's centre, so states at a band's very edge aren't sampled; a negative barrier means that the Fermi level lies in the band, and its size is rough", "VASP supplied the band edges' small steps from the k-mesh to the true extrema, and the spin–orbit shift", "in choosing the cells, any more or less O than a stoichiometric face has was priced at whichever end of the semiconductor's range of chemical potentials favours it least", "the search could add or remove outer atoms, so the element that meets the contact needn't be the one that usually ends this face"], "caution": "Some of these results are doubtful; see the notes after them.", "electron_barrier_eV": 0.02, "hole_barrier_eV": 2.48, "hse06_band_gap_eV": 2.5, "interface_energy_J_per_m2": 0.65, "interface_energy_with_no_reservoir_J_per_m2": 1.69, "values_are": "means over the cells", "cells_without_a_result": 0, "barrier_standard_error_eV": 0.16, "barrier_standard_error_is": "from the 0.27 eV by which such a contact's cells usually scatter", "chemical_potentials_against_the_elements_eV": {"Zn": -1.64, "O": -1.64, "V": -0.9, "Pt": -0.45}, "cells": [{"contact_face": "(001)", "contact_strains_percent": [3.1, -0.4], "area_angstrom2": 63.6, "formula": "O69Pt36V24Zn63", "electron_barrier_eV": 0.11, "hole_barrier_eV": 2.39, "interface_energy_J_per_m2": -0.02, "rough_electron_barrier_at_the_opposite_face_eV": -0.41, "k_mesh": [6, 2, 1], "largest_force_eV_per_angstrom": 0.147, "relaxation_settled": true, "thickest_mixed_layer_angstrom": 2.2, "contact_atoms": 60, "contact_atoms_over_3.6_angstrom_from_the_semiconductors": 34, "structure_from_the_learned_potential": {"lattice_angstrom": [[4.858, 2.805, 0.0], [-8.097, 8.415, 0.0], [0.434, -3.271, 38.624]], "species": ["Pt", "Pt", "Pt", "Pt", "Pt", "Pt", "Pt", "Pt", "Pt", "Pt", "Pt", "Pt", "V", "V", "V", "V", "V", "V", "V", "O", "O", "O", "O", "O", "O", "Zn", "O", "Zn", "Zn", "Zn", "Zn", "Zn", "O", "O", "O", "O", "O", "O", "Zn", "Zn", "Zn", "Zn", "Zn", "Zn", "Zn", "O", "O", "O", "O", "O", "O", "O", "Zn", "Zn", "Zn", "Zn", "Zn", "Zn", "Zn", "Zn", "O", "O", "O", "O", "O", "O", "O", "Zn", "Zn", "Zn", "Zn", "Zn", "Zn", "Zn", "O", "O", "O", "O", "O", "O", "O", "Zn", "Zn", "Zn", "Zn", "Zn", "Zn", "Zn", "O", "O", "O", "O", "O", "O", "O", "Zn", "Zn", "Zn", "Zn", "Zn", "Zn", "Zn", "O", "O", "O", "O", "O", "O", "O", "Zn", "Zn", "Zn", "Zn", "Zn", "Zn", "Zn", "O", "O", "O", "O", "O", "O", "O", "Zn", "Zn", "Zn", "Zn", "Zn", "Zn", "Zn", "O", "O", "O", "O", "O", "O", "O", "Zn", "Zn", "Zn", "Zn", "Zn", "O", "V", "O", "O", "O", "O", "O", "O", "V", "Zn", "V", "V", "Zn", "V", "Pt", "Pt", "Pt", "Pt", "Pt", "Pt", "Pt", "Pt", "Pt", "Pt", "Pt", "Pt", "V", "V", "V", "V", "V", "V", "Pt", "Pt", "Pt", "Pt", "Pt", "Pt", "Pt", "Pt", "Pt", "Pt", "Pt", "Pt", "V", "V", "V", "V", "V", "V"], "cartesian_positions_angstrom": [[-4.35, 5.306, -16.545], [2.41, 4.813, -16.544], [-1.893, 6.678, -16.52], [-6.211, 8.538, -16.515], [-3.815, 9.997, -16.514], [-0.03, 3.45, -16.519], [-2.187, 4.358, -15.013], [0.251, 5.767, -14.967], [-0.256, 1.112, -14.966], [-4.034, 7.655, -14.963], [-1.685, 9.032, -14.954], [2.113, 2.457, -14.957], [2.434, 4.744, -13.876], [-4.396, 5.364, -13.874], [-0.033, 3.486, -13.792], [-1.865, 6.656, -13.79], [-3.808, 9.992, -13.791], [-6.216, 8.553, -13.79], [-3.376, 3.671, -12.622], [1.14, 4.344, -12.423], [-1.449, 2.989, -12.523], [-7.448, 7.892, -12.539], [-3.002, 5.682, -12.521], [-4.998, 9.259, -12.538], [-0.535, 7.248, -12.423], [-1.522, 8.346, -10.825], [-3.26, 3.739, -10.316], [-4.873, 8.544, -10.698], [-8.001, 8.352, -10.696], [-1.527, 2.721, -10.552], [-3.273, 5.748, -10.548], [1.598, 2.937, -10.828], [-3.133, 9.262, -10.13], [-4.918, 6.657, -10.143], [3.296, 3.648, -10.144], [1.588, 1.084, -10.13], [-1.63, 6.564, -9.975], [0.001, 3.735, -9.976], [-0.105, 5.559, -10.525], [-3.21, 9.339, -8.132], [-4.896, 6.589, -8.11], [3.253, 3.695, -8.112], [-6.477, 9.388, -8.132], [-1.63, 6.575, -7.987], [0.015, 3.725, -7.989], [0.014, 5.624, -7.519], [-3.275, 5.605, -7.557], [-1.648, 2.786, -7.559], [1.642, 2.812, -7.475], [-3.212, 11.215, -7.541], [-4.854, 8.45, -7.54], [-1.608, 8.441, -7.473], [-3.243, 3.744, -8.125], [-4.857, 8.426, -5.532], [-3.252, 5.61, -5.524], [-1.621, 8.433, -5.478], [-1.628, 2.797, -5.525], [0.005, 5.615, -5.497], [0.008, -0.0, -5.532], [1.632, 2.799, -5.478], [1.621, 0.928, -4.92], [-4.85, 6.559, -4.924], [-3.247, 9.359, -4.92], [-3.234, 3.746, -4.93], [-1.627, 6.544, -4.936], [3.252, 3.745, -4.924], [-0.008, 3.739, -4.936], [1.619, 0.935, -2.929], [-4.858, 6.545, -2.929], [-3.239, 9.35, -2.929], [-3.239, 3.74, -2.929], [-1.619, 6.545, -2.929], [3.239, 3.74, -2.929], [0.0, 3.74, -2.929], [-4.858, 8.415, -2.296], [-3.239, 5.61, -2.296], [-1.619, 8.415, -2.296], [-1.619, 2.805, -2.296], [0.0, 5.61, -2.296], [0.0, 0.0, -2.296], [1.619, 2.805, -2.296], [-4.858, 8.415, -0.316], [-3.239, 5.61, -0.316], [-1.619, 8.415, -0.316], [-1.619, 2.805, -0.316], [0.0, 5.61, -0.316], [0.0, 0.0, -0.316], [1.619, 2.805, -0.316], [1.619, 0.935, 0.316], [-4.858, 6.545, 0.316], [-3.239, 9.35, 0.316], [-3.239, 3.74, 0.316], [-1.619, 6.545, 0.316], [3.239, 3.74, 0.316], [0.0, 3.74, 0.316], [1.619, 0.935, 2.296], [-4.858, 6.545, 2.296], [-3.239, 9.35, 2.296], [-3.239, 3.74, 2.296], [-1.619, 6.545, 2.296], [3.239, 3.74, 2.296], [0.0, 3.74, 2.296], [-4.858, 8.415, 2.929], [-3.239, 5.61, 2.929], [-1.619, 8.415, 2.929], [-1.619, 2.805, 2.929], [0.0, 5.61, 2.929], [0.0, 0.0, 2.929], [1.619, 2.805, 2.929], [-4.843, 8.396, 4.913], [-3.242, 5.602, 4.889], [-1.615, 8.41, 4.912], [-1.64, 2.812, 4.881], [-0.011, 5.626, 4.899], [0.002, -0.015, 4.881], [1.62, 2.797, 4.899], [1.613, 0.926, 5.498], [-4.842, 6.513, 5.568], [-3.224, 9.354, 5.54], [-3.246, 3.744, 5.588], [-1.638, 6.528, 5.587], [3.248, 3.753, 5.518], [-0.017, 3.746, 5.505], [-0.052, 3.724, 7.445], [3.305, 3.77, 7.458], [-6.427, 9.27, 7.462], [-3.262, 3.73, 7.54], [-1.662, 6.528, 7.541], [-3.274, 9.351, 7.525], [-4.846, 6.593, 7.547], [1.637, 2.812, 7.937], [-4.842, 8.419, 8.052], [-1.61, 8.407, 8.117], [-0.025, 5.579, 8.134], [-1.646, 2.808, 8.218], [0.009, 0.022, 8.221], [-3.253, 5.54, 8.417], [1.667, 2.785, 9.8], [-1.523, 8.46, 10.032], [0.04, 5.479, 10.067], [-8.05, 8.444, 10.154], [-1.625, 2.909, 10.182], [-1.628, 6.534, 10.487], [-3.283, 5.836, 10.345], [-4.76, 6.664, 10.543], [0.088, 3.66, 10.662], [-3.376, 3.931, 10.644], [3.152, 3.771, 10.74], [-2.942, 9.452, 10.911], [1.212, 1.335, 10.975], [0.738, 2.448, 12.369], [-5.481, 7.668, 12.512], [-3.585, 4.406, 12.508], [2.926, 3.749, 12.565], [-1.229, 5.795, 12.581], [-3.057, 9.117, 12.645], [-3.355, 6.733, 13.601], [-1.51, 3.363, 13.534], [-0.903, 8.129, 13.608], [0.932, 4.836, 13.579], [-5.236, 9.943, 13.684], [-7.735, 8.577, 13.702], [0.676, 2.518, 15.211], [-3.641, 4.376, 15.242], [3.094, 3.928, 15.268], [-1.205, 5.749, 15.284], [-3.07, 9.006, 15.305], [-5.518, 7.62, 15.315], [-0.929, 8.086, 16.628], [-7.685, 8.584, 16.604], [-1.475, 3.427, 16.591], [-3.37, 6.697, 16.628], [-5.26, 9.97, 16.615], [0.943, 4.838, 16.596], [-1.209, 5.765, 17.945], [-3.096, 9.04, 17.964], [3.111, 3.897, 17.936], [-3.63, 4.358, 17.932], [-5.527, 7.631, 17.963], [0.68, 2.497, 17.905], [-0.931, 8.095, 19.425], [-7.688, 8.58, 19.419], [-1.475, 3.426, 19.414], [-3.365, 6.696, 19.425], [-5.262, 9.977, 19.407], [0.951, 4.83, 19.404], [-5.532, 7.626, 20.722], [0.684, 2.496, 20.707], [-1.216, 5.761, 20.723], [-3.088, 9.04, 20.728], [3.106, 3.894, 20.704], [-3.628, 4.365, 20.729]]}, "structure_relaxed_in_r2scan": {"lattice_angstrom": [[4.858, 2.805, 0.0], [-8.097, 8.415, 0.0], [0.457, -3.27, 38.619]], "species": ["Pt", "Pt", "Pt", "Pt", "Pt", "Pt", "Pt", "Pt", "Pt", "Pt", "Pt", "Pt", "V", "V", "V", "V", "V", "V", "V", "O", "O", "O", "O", "O", "O", "Zn", "O", "Zn", "Zn", "Zn", "Zn", "Zn", "O", "O", "O", "O", "O", "O", "Zn", "Zn", "Zn", "Zn", "Zn", "Zn", "Zn", "O", "O", "O", "O", "O", "O", "O", "Zn", "Zn", "Zn", "Zn", "Zn", "Zn", "Zn", "Zn", "O", "O", "O", "O", "O", "O", "O", "Zn", "Zn", "Zn", "Zn", "Zn", "Zn", "Zn", "O", "O", "O", "O", "O", "O", "O", "Zn", "Zn", "Zn", "Zn", "Zn", "Zn", "Zn", "O", "O", "O", "O", "O", "O", "O", "Zn", "Zn", "Zn", "Zn", "Zn", "Zn", "Zn", "O", "O", "O", "O", "O", "O", "O", "Zn", "Zn", "Zn", "Zn", "Zn", "Zn", "Zn", "O", "O", "O", "O", "O", "O", "O", "Zn", "Zn", "Zn", "Zn", "Zn", "Zn", "Zn", "O", "O", "O", "O", "O", "O", "O", "Zn", "Zn", "Zn", "Zn", "Zn", "O", "V", "O", "O", "O", "O", "O", "O", "V", "Zn", "V", "V", "Zn", "V", "Pt", "Pt", "Pt", "Pt", "Pt", "Pt", "Pt", "Pt", "Pt", "Pt", "Pt", "Pt", "V", "V", "V", "V", "V", "V", "Pt", "Pt", "Pt", "Pt", "Pt", "Pt", "Pt", "Pt", "Pt", "Pt", "Pt", "Pt", "V", "V", "V", "V", "V", "V"], "cartesian_positions_angstrom": [[-4.387, 5.302, -16.532], [2.392, 4.779, -16.53], [-1.934, 6.682, -16.519], [-6.231, 8.526, -16.529], [-3.835, 9.984, -16.53], [-0.042, 3.409, -16.518], [-2.216, 4.337, -15.043], [0.215, 5.741, -14.991], [-0.275, 1.08, -14.986], [-4.067, 7.646, -14.987], [-1.697, 9.024, -14.981], [2.105, 2.442, -14.979], [2.43, 4.746, -13.886], [-4.398, 5.351, -13.886], [-0.081, 3.473, -13.816], [-1.898, 6.617, -13.816], [-3.82, 9.963, -13.816], [-6.242, 8.547, -13.816], [-3.395, 3.656, -12.656], [1.128, 4.319, -12.448], [-1.462, 3.0, -12.519], [-7.466, 7.864, -12.57], [-3.0, 5.66, -12.52], [-5.025, 9.244, -12.57], [-0.56, 7.241, -12.449], [-1.503, 8.327, -10.831], [-3.258, 3.733, -10.319], [-4.862, 8.55, -10.726], [-7.985, 8.349, -10.725], [-1.521, 2.724, -10.559], [-3.262, 5.742, -10.558], [1.599, 2.954, -10.831], [-3.12, 9.256, -10.153], [-4.912, 6.66, -10.158], [3.309, 3.64, -10.158], [1.595, 1.089, -10.152], [-1.618, 6.554, -9.972], [0.007, 3.74, -9.972], [-0.1, 5.554, -10.557], [-3.204, 9.336, -8.161], [-4.894, 6.59, -8.136], [3.257, 3.692, -8.136], [-6.475, 9.391, -8.161], [-1.622, 6.573, -7.996], [0.02, 3.727, -7.996], [0.021, 5.625, -7.501], [-3.275, 5.602, -7.557], [-1.647, 2.783, -7.556], [1.649, 2.808, -7.471], [-3.206, 11.212, -7.545], [-4.851, 8.452, -7.545], [-1.605, 8.444, -7.471], [-3.242, 3.741, -8.152], [-4.854, 8.427, -5.547], [-3.252, 5.609, -5.537], [-1.619, 8.434, -5.487], [-1.628, 2.795, -5.537], [0.008, 5.615, -5.498], [0.011, -0.001, -5.547], [1.636, 2.797, -5.487], [1.623, 0.925, -4.912], [-4.848, 6.56, -4.915], [-3.246, 9.359, -4.912], [-3.23, 3.746, -4.917], [-1.627, 6.544, -4.926], [3.256, 3.743, -4.915], [-0.006, 3.735, -4.926], [1.619, 0.935, -2.929], [-4.858, 6.545, -2.929], [-3.239, 9.35, -2.929], [-3.239, 3.74, -2.929], [-1.619, 6.545, -2.929], [3.239, 3.74, -2.929], [0.0, 3.74, -2.929], [-4.858, 8.415, -2.296], [-3.239, 5.61, -2.296], [-1.619, 8.415, -2.296], [-1.619, 2.805, -2.296], [0.0, 5.61, -2.296], [0.0, 0.0, -2.296], [1.619, 2.805, -2.296], [-4.858, 8.415, -0.316], [-3.239, 5.61, -0.316], [-1.619, 8.415, -0.316], [-1.619, 2.805, -0.316], [0.0, 5.61, -0.316], [0.0, 0.0, -0.316], [1.619, 2.805, -0.316], [1.619, 0.935, 0.316], [-4.858, 6.545, 0.316], [-3.239, 9.35, 0.316], [-3.239, 3.74, 0.316], [-1.619, 6.545, 0.316], [3.239, 3.74, 0.316], [0.0, 3.74, 0.316], [1.619, 0.935, 2.296], [-4.858, 6.545, 2.296], [-3.239, 9.35, 2.296], [-3.239, 3.74, 2.296], [-1.619, 6.545, 2.296], [3.239, 3.74, 2.296], [0.0, 3.74, 2.296], [-4.858, 8.415, 2.929], [-3.239, 5.61, 2.929], [-1.619, 8.415, 2.929], [-1.619, 2.805, 2.929], [0.0, 5.61, 2.929], [0.0, 0.0, 2.929], [1.619, 2.805, 2.929], [-4.844, 8.403, 4.927], [-3.238, 5.614, 4.895], [-1.609, 8.419, 4.922], [-1.637, 2.82, 4.888], [-0.006, 5.637, 4.912], [0.004, -0.003, 4.887], [1.623, 2.806, 4.905], [1.613, 0.936, 5.493], [-4.838, 6.522, 5.562], [-3.223, 9.364, 5.524], [-3.239, 3.755, 5.578], [-1.635, 6.539, 5.578], [3.249, 3.76, 5.514], [-0.014, 3.753, 5.498], [-0.045, 3.741, 7.449], [3.292, 3.788, 7.466], [-6.431, 9.293, 7.472], [-3.25, 3.789, 7.548], [-1.675, 6.54, 7.551], [-3.27, 9.368, 7.519], [-4.819, 6.598, 7.563], [1.635, 2.822, 7.954], [-4.841, 8.437, 8.026], [-1.61, 8.43, 8.098], [-0.01, 5.605, 8.093], [-1.641, 2.824, 8.206], [0.006, 0.036, 8.199], [-3.246, 5.585, 8.405], [1.628, 2.862, 9.83], [-1.537, 8.482, 10.018], [0.046, 5.54, 10.033], [-8.07, 8.448, 10.137], [-1.609, 2.935, 10.187], [-1.616, 6.556, 10.489], [-3.282, 5.868, 10.426], [-4.788, 6.65, 10.562], [0.065, 3.743, 10.661], [-3.364, 3.956, 10.64], [3.149, 3.798, 10.722], [-2.966, 9.465, 10.883], [1.122, 1.387, 10.963], [0.751, 2.412, 12.414], [-5.496, 7.641, 12.56], [-3.561, 4.366, 12.525], [2.962, 3.768, 12.553], [-1.196, 5.782, 12.611], [-3.098, 9.104, 12.621], [-3.348, 6.719, 13.6], [-1.507, 3.348, 13.563], [-0.905, 8.109, 13.644], [0.944, 4.799, 13.623], [-5.248, 9.952, 13.692], [-7.724, 8.539, 13.718], [0.656, 2.484, 15.212], [-3.628, 4.361, 15.215], [3.088, 3.911, 15.243], [-1.204, 5.745, 15.282], [-3.067, 8.991, 15.272], [-5.5, 7.598, 15.302], [-0.93, 8.073, 16.625], [-7.686, 8.562, 16.587], [-1.476, 3.414, 16.599], [-3.365, 6.679, 16.632], [-5.258, 9.952, 16.601], [0.943, 4.819, 16.59], [-1.202, 5.738, 17.945], [-3.103, 9.029, 17.954], [3.112, 3.877, 17.921], [-3.629, 4.338, 17.926], [-5.532, 7.623, 17.95], [0.681, 2.479, 17.906], [-0.935, 8.081, 19.4], [-7.691, 8.569, 19.411], [-1.471, 3.401, 19.408], [-3.366, 6.679, 19.397], [-5.268, 9.968, 19.403], [0.958, 4.802, 19.399], [-5.528, 7.617, 20.693], [0.688, 2.482, 20.708], [-1.21, 5.746, 20.694], [-3.093, 9.024, 20.703], [3.103, 3.874, 20.712], [-3.632, 4.345, 20.704]]}}, {"contact_face": "(001)", "contact_strains_percent": [6.7, 3.1], "area_angstrom2": 45.4, "formula": "O45Pt30V17Zn44", "electron_barrier_eV": -0.26, "hole_barrier_eV": 2.76, "interface_energy_J_per_m2": 0.71, "rough_electron_barrier_at_the_opposite_face_eV": 0.19, "k_mesh": [6, 4, 1], "largest_force_eV_per_angstrom": 0.047, "relaxation_settled": true, "thickest_mixed_layer_angstrom": 1.8, "contact_atoms": 47, "contact_atoms_over_3.6_angstrom_from_the_semiconductors": 30, "structure_from_the_learned_potential": {"lattice_angstrom": [[4.858, 2.805, 0.0], [-6.478, 5.61, 0.0], [1.267, 2.033, 39.106]], "species": ["V", "V", "V", "V", "Pt", "Pt", "Pt", "Pt", "Pt", "Pt", "Zn", "Zn", "Zn", "Zn", "V", "O", "O", "O", "O", "O", "Zn", "Zn", "Zn", "Zn", "Zn", "O", "O", "O", "O", "O", "Zn", "Zn", "Zn", "Zn", "Zn", "O", "O", "O", "O", "O", "Zn", "Zn", "Zn", "Zn", "Zn", "O", "O", "O", "O", "O", "Zn", "Zn", "Zn", "Zn", "Zn", "O", "O", "O", "O", "O", "Zn", "Zn", "Zn", "Zn", "Zn", "O", "O", "O", "O", "O", "Zn", "Zn", "Zn", "Zn", "Zn", "O", "O", "O", "O", "O", "Zn", "Zn", "Zn", "Zn", "Zn", "O", "O", "O", "O", "O", "Zn", "Zn", "Zn", "Zn", "O", "O", "O", "O", "V", "O", "V", "V", "Zn", "V", "Pt", "Pt", "Pt", "Pt", "Pt", "Pt", "Pt", "Pt", "V", "V", "V", "V", "Pt", "Pt", "Pt", "Pt", "Pt", "Pt", "Pt", "Pt", "V", "V", "V", "V", "Pt", "Pt", "Pt", "Pt", "Pt", "Pt", "Pt", "Pt"], "cartesian_positions_angstrom": [[-3.786, 3.126, -14.89], [-1.321, 4.551, -14.897], [0.482, 1.412, -14.864], [2.947, 2.818, -14.851], [0.823, 3.671, -13.459], [-1.64, 2.283, -13.367], [2.274, 1.355, -12.937], [4.666, 2.683, -12.899], [-3.033, 4.688, -13.101], [-0.561, 5.998, -12.944], [0.171, 1.972, -11.364], [-1.618, 4.195, -11.116], [1.31, 4.836, -11.195], [-4.788, 4.82, -10.976], [3.311, 1.99, -10.634], [3.134, 3.603, -10.099], [-4.577, 6.651, -10.032], [-0.004, 3.607, -10.218], [-1.723, 6.88, -10.003], [-3.315, 3.703, -10.137], [0.006, 3.725, -8.242], [-3.246, 3.731, -8.178], [1.631, 0.952, -8.031], [3.232, 3.771, -8.068], [-1.616, 6.551, -8.013], [0.003, 0.034, -7.489], [-0.002, 5.584, -7.546], [-1.612, 2.828, -7.541], [-3.234, 5.592, -7.495], [1.611, 2.832, -7.506], [-3.236, 5.597, -5.502], [-1.619, 2.819, -5.547], [0.008, 5.598, -5.547], [-0.002, 0.011, -5.487], [1.609, 2.822, -5.516], [1.628, 0.947, -4.915], [-3.243, 3.731, -4.915], [-1.61, 6.545, -4.924], [3.234, 3.754, -4.917], [-0.009, 3.744, -4.91], [1.619, 0.935, -2.929], [-3.239, 3.74, -2.929], [-1.619, 6.545, -2.929], [3.239, 3.74, -2.929], [0.0, 3.74, -2.929], [-3.239, 5.61, -2.296], [-1.619, 2.805, -2.296], [0.0, 5.61, -2.296], [0.0, 0.0, -2.296], [1.619, 2.805, -2.296], [-3.239, 5.61, -0.316], [-1.619, 2.805, -0.316], [0.0, 5.61, -0.316], [0.0, 0.0, -0.316], [1.619, 2.805, -0.316], [1.619, 0.935, 0.316], [-3.239, 3.74, 0.316], [-1.619, 6.545, 0.316], [3.239, 3.74, 0.316], [0.0, 3.74, 0.316], [1.619, 0.935, 2.296], [-3.239, 3.74, 2.296], [-1.619, 6.545, 2.296], [3.239, 3.74, 2.296], [0.0, 3.74, 2.296], [-3.239, 5.61, 2.929], [-1.619, 2.805, 2.929], [0.0, 5.61, 2.929], [0.0, 0.0, 2.929], [1.619, 2.805, 2.929], [-3.241, 5.587, 4.872], [-1.632, 2.831, 4.89], [0.016, 5.61, 4.9], [0.014, -0.015, 4.912], [1.598, 2.789, 4.879], [1.648, 0.93, 5.554], [-3.242, 3.749, 5.615], [-1.631, 6.51, 5.541], [3.225, 3.746, 5.462], [-0.002, 3.742, 5.56], [3.173, 3.753, 7.391], [-1.711, 6.44, 7.488], [-0.003, 3.744, 7.518], [-4.743, 6.534, 7.51], [-3.249, 3.785, 7.587], [-6.474, 5.592, 7.835], [-1.628, 2.772, 8.138], [-0.034, 5.641, 8.163], [1.617, 2.796, 8.158], [-3.251, 5.584, 8.477], [0.002, 0.057, 9.693], [-1.483, 2.62, 10.071], [-0.104, 5.718, 10.098], [1.606, 2.9, 10.139], [-0.053, 3.839, 10.576], [-4.924, 6.48, 10.557], [3.361, 3.543, 10.664], [-1.772, 6.734, 10.656], [-3.22, 5.585, 10.7], [-3.149, 3.621, 10.755], [-2.466, 7.731, 12.32], [-4.621, 6.496, 12.444], [-0.383, 4.158, 12.526], [-2.942, 2.908, 12.533], [-2.569, 5.32, 13.438], [1.875, 3.272, 13.503], [-0.17, 6.816, 13.477], [-0.612, 1.783, 13.509], [-2.41, 7.738, 14.955], [-4.866, 6.397, 15.021], [-2.766, 2.955, 15.025], [-0.339, 4.35, 15.059], [1.856, 3.237, 16.34], [-0.186, 6.769, 16.334], [-0.55, 1.852, 16.311], [-2.587, 5.374, 16.359], [-4.815, 6.414, 17.685], [-0.368, 4.301, 17.68], [-2.392, 7.822, 17.644], [-2.801, 2.902, 17.67], [1.861, 3.256, 19.025], [-0.166, 6.763, 19.022], [-0.572, 1.852, 19.021], [-2.591, 5.364, 19.025], [-2.789, 2.905, 20.293], [-4.825, 6.413, 20.356], [-0.366, 4.307, 20.303], [-2.397, 7.82, 20.358], [1.917, 3.147, 21.705], [-0.236, 6.879, 21.697], [-0.506, 1.748, 21.7], [-2.662, 5.473, 21.699], [-2.792, 2.894, 22.891], [-4.826, 6.423, 23.374], [-0.37, 4.311, 22.926], [-2.415, 7.84, 23.365]]}, "structure_relaxed_in_r2scan": {"lattice_angstrom": [[4.858, 2.805, 0.0], [-6.478, 5.61, 0.0], [1.282, 2.019, 39.135]], "species": ["V", "V", "V", "V", "Pt", "Pt", "Pt", "Pt", "Pt", "Pt", "Zn", "Zn", "Zn", "Zn", "V", "O", "O", "O", "O", "O", "Zn", "Zn", "Zn", "Zn", "Zn", "O", "O", "O", "O", "O", "Zn", "Zn", "Zn", "Zn", "Zn", "O", "O", "O", "O", "O", "Zn", "Zn", "Zn", "Zn", "Zn", "O", "O", "O", "O", "O", "Zn", "Zn", "Zn", "Zn", "Zn", "O", "O", "O", "O", "O", "Zn", "Zn", "Zn", "Zn", "Zn", "O", "O", "O", "O", "O", "Zn", "Zn", "Zn", "Zn", "Zn", "O", "O", "O", "O", "O", "Zn", "Zn", "Zn", "Zn", "Zn", "O", "O", "O", "O", "O", "Zn", "Zn", "Zn", "Zn", "O", "O", "O", "O", "V", "O", "V", "V", "Zn", "V", "Pt", "Pt", "Pt", "Pt", "Pt", "Pt", "Pt", "Pt", "V", "V", "V", "V", "Pt", "Pt", "Pt", "Pt", "Pt", "Pt", "Pt", "Pt", "V", "V", "V", "V", "Pt", "Pt", "Pt", "Pt", "Pt", "Pt", "Pt", "Pt"], "cartesian_positions_angstrom": [[-3.827, 3.162, -14.887], [-1.346, 4.558, -14.915], [0.491, 1.431, -14.882], [2.948, 2.838, -14.862], [0.796, 3.699, -13.501], [-1.666, 2.313, -13.399], [2.292, 1.404, -12.923], [4.694, 2.729, -12.932], [-3.078, 4.744, -13.129], [-0.609, 6.05, -12.962], [0.156, 2.029, -11.463], [-1.622, 4.165, -11.195], [1.307, 4.841, -11.262], [-4.764, 4.811, -10.992], [3.307, 1.952, -10.638], [3.131, 3.558, -10.086], [-4.56, 6.619, -10.004], [-0.012, 3.613, -10.233], [-1.732, 6.846, -9.996], [-3.301, 3.678, -10.147], [0.01, 3.718, -8.283], [-3.237, 3.721, -8.211], [1.633, 0.945, -8.042], [3.234, 3.761, -8.098], [-1.615, 6.535, -8.034], [0.004, 0.022, -7.478], [0.002, 5.574, -7.543], [-1.605, 2.815, -7.538], [-3.23, 5.574, -7.477], [1.608, 2.828, -7.494], [-3.233, 5.591, -5.507], [-1.615, 2.816, -5.563], [0.011, 5.593, -5.564], [-0.001, 0.008, -5.498], [1.609, 2.821, -5.525], [1.629, 0.943, -4.903], [-3.24, 3.722, -4.903], [-1.606, 6.54, -4.91], [3.236, 3.752, -4.904], [-0.01, 3.741, -4.898], [1.619, 0.935, -2.929], [-3.239, 3.74, -2.929], [-1.619, 6.545, -2.929], [3.239, 3.74, -2.929], [0.0, 3.74, -2.929], [-3.239, 5.61, -2.296], [-1.619, 2.805, -2.296], [0.0, 5.61, -2.296], [0.0, 0.0, -2.296], [1.619, 2.805, -2.296], [-3.239, 5.61, -0.316], [-1.619, 2.805, -0.316], [0.0, 5.61, -0.316], [0.0, 0.0, -0.316], [1.619, 2.805, -0.316], [1.619, 0.935, 0.316], [-3.239, 3.74, 0.316], [-1.619, 6.545, 0.316], [3.239, 3.74, 0.316], [0.0, 3.74, 0.316], [1.619, 0.935, 2.296], [-3.239, 3.74, 2.296], [-1.619, 6.545, 2.296], [3.239, 3.74, 2.296], [0.0, 3.74, 2.296], [-3.239, 5.61, 2.929], [-1.619, 2.805, 2.929], [0.0, 5.61, 2.929], [0.0, 0.0, 2.929], [1.619, 2.805, 2.929], [-3.24, 5.592, 4.883], [-1.626, 2.828, 4.902], [0.016, 5.609, 4.912], [0.018, -0.01, 4.924], [1.602, 2.791, 4.891], [1.649, 0.934, 5.551], [-3.238, 3.748, 5.594], [-1.628, 6.516, 5.528], [3.228, 3.744, 5.467], [0.001, 3.74, 5.558], [3.18, 3.74, 7.411], [-1.704, 6.45, 7.49], [0.004, 3.739, 7.532], [-4.74, 6.536, 7.527], [-3.241, 3.793, 7.58], [-6.466, 5.596, 7.862], [-1.626, 2.767, 8.132], [-0.024, 5.639, 8.141], [1.62, 2.8, 8.179], [-3.236, 5.586, 8.414], [0.009, 0.052, 9.73], [-1.488, 2.618, 10.068], [-0.108, 5.713, 10.077], [1.611, 2.905, 10.182], [-0.066, 3.841, 10.579], [-4.878, 6.473, 10.542], [3.371, 3.547, 10.7], [-1.764, 6.729, 10.684], [-3.208, 5.582, 10.774], [-3.173, 3.612, 10.753], [-2.459, 7.778, 12.371], [-4.652, 6.447, 12.446], [-0.373, 4.17, 12.555], [-2.933, 2.946, 12.56], [-2.581, 5.342, 13.475], [1.878, 3.262, 13.509], [-0.17, 6.81, 13.522], [-0.617, 1.787, 13.536], [-2.407, 7.764, 14.971], [-4.863, 6.414, 15.027], [-2.78, 2.942, 15.026], [-0.354, 4.335, 15.073], [1.828, 3.237, 16.357], [-0.198, 6.769, 16.358], [-0.544, 1.862, 16.325], [-2.584, 5.372, 16.374], [-4.821, 6.426, 17.705], [-0.38, 4.299, 17.695], [-2.394, 7.821, 17.669], [-2.813, 2.901, 17.678], [1.851, 3.272, 19.031], [-0.169, 6.754, 19.027], [-0.583, 1.858, 19.029], [-2.598, 5.354, 19.032], [-2.784, 2.913, 20.321], [-4.828, 6.416, 20.369], [-0.389, 4.3, 20.333], [-2.4, 7.823, 20.371], [1.903, 3.144, 21.712], [-0.234, 6.88, 21.704], [-0.519, 1.749, 21.711], [-2.659, 5.472, 21.712], [-2.796, 2.901, 22.906], [-4.833, 6.427, 23.348], [-0.371, 4.315, 22.947], [-2.403, 7.828, 23.328]]}}, {"contact_face": "(010)", "contact_strains_percent": [3.1, -3.2], "area_angstrom2": 45.4, "formula": "O46Pt26V15Zn45", "electron_barrier_eV": 0.22, "hole_barrier_eV": 2.28, "interface_energy_J_per_m2": 1.27, "rough_electron_barrier_at_the_opposite_face_eV": -0.45, "k_mesh": [6, 4, 1], "largest_force_eV_per_angstrom": 0.062, "relaxation_settled": true, "thickest_mixed_layer_angstrom": 2.2, "contact_atoms": 41, "contact_atoms_over_3.6_angstrom_from_the_semiconductors": 22, "structure_from_the_learned_potential": {"lattice_angstrom": [[4.858, 2.805, 0.0], [-6.478, 5.61, 0.0], [3.376, -0.475, 37.427]], "species": ["V", "V", "Pt", "Pt", "Pt", "Pt", "V", "V", "Pt", "Pt", "Pt", "Pt", "O", "O", "Zn", "Zn", "Zn", "Zn", "O", "O", "Zn", "O", "O", "Zn", "Zn", "O", "Zn", "Zn", "Zn", "O", "O", "O", "O", "Zn", "Zn", "Zn", "Zn", "Zn", "O", "O", "O", "O", "O", "Zn", "Zn", "Zn", "Zn", "Zn", "O", "O", "O", "O", "O", "Zn", "Zn", "Zn", "Zn", "Zn", "O", "O", "O", "O", "O", "Zn", "Zn", "Zn", "Zn", "Zn", "O", "O", "O", "O", "O", "Zn", "Zn", "Zn", "Zn", "Zn", "O", "O", "O", "O", "O", "Zn", "Zn", "Zn", "Zn", "Zn", "O", "O", "O", "O", "O", "O", "V", "Zn", "Zn", "Zn", "O", "O", "O", "O", "Zn", "Zn", "V", "Pt", "V", "Pt", "Pt", "Pt", "Pt", "Pt", "V", "V", "V", "V", "Pt", "Pt", "Pt", "Pt", "V", "V", "Pt", "Pt", "Pt", "Pt", "V", "V", "Pt", "Pt", "Pt", "Pt"], "cartesian_positions_angstrom": [[-3.435, 6.464, -15.246], [-0.989, 7.838, -15.245], [-2.052, 4.096, -15.224], [0.367, 5.492, -15.221], [-0.732, 1.81, -15.223], [1.687, 3.206, -15.219], [2.261, 5.061, -13.449], [-0.126, 3.681, -13.36], [-3.973, 4.596, -13.332], [-1.561, 5.992, -13.335], [1.16, 1.284, -13.336], [3.603, 2.697, -13.332], [-1.371, 2.962, -12.238], [1.07, 4.366, -12.055], [0.003, 6.165, -11.25], [2.094, 2.546, -11.248], [-3.106, 5.69, -11.099], [-6.35, 5.699, -11.099], [1.686, 0.957, -10.188], [-1.578, 6.61, -10.187], [-2.11, 2.533, -10.507], [-3.309, 3.883, -10.081], [3.319, 3.625, -10.08], [-4.841, 6.546, -8.242], [-1.616, 6.568, -8.242], [-1.664, 2.787, -7.562], [-3.293, 3.815, -8.107], [3.272, 3.665, -8.108], [-0.013, 3.738, -7.688], [1.624, 2.79, -7.505], [-0.018, 5.629, -7.506], [-6.424, 5.608, -7.522], [-3.219, 5.667, -7.522], [-3.233, 5.633, -5.547], [-1.658, 2.786, -5.506], [-0.016, 5.654, -5.484], [0.02, -0.002, -5.547], [1.647, 2.773, -5.484], [1.624, 0.924, -4.907], [-3.24, 3.758, -4.927], [-1.629, 6.559, -4.907], [3.25, 3.736, -4.926], [-0.007, 3.74, -4.971], [1.619, 0.935, -2.929], [-3.239, 3.74, -2.929], [-1.619, 6.545, -2.929], [3.239, 3.74, -2.929], [0.0, 3.74, -2.929], [-3.239, 5.61, -2.296], [-1.619, 2.805, -2.296], [0.0, 5.61, -2.296], [0.0, 0.0, -2.296], [1.619, 2.805, -2.296], [-3.239, 5.61, -0.316], [-1.619, 2.805, -0.316], [0.0, 5.61, -0.316], [0.0, 0.0, -0.316], [1.619, 2.805, -0.316], [1.619, 0.935, 0.316], [-3.239, 3.74, 0.316], [-1.619, 6.545, 0.316], [3.239, 3.74, 0.316], [0.0, 3.74, 0.316], [1.619, 0.935, 2.296], [-3.239, 3.74, 2.296], [-1.619, 6.545, 2.296], [3.239, 3.74, 2.296], [0.0, 3.74, 2.296], [-3.239, 5.61, 2.929], [-1.619, 2.805, 2.929], [0.0, 5.61, 2.929], [0.0, 0.0, 2.929], [1.619, 2.805, 2.929], [-3.246, 5.614, 4.924], [-1.615, 2.789, 4.897], [0.002, 5.603, 4.892], [-0.0, 0.002, 4.886], [1.614, 2.799, 4.893], [1.592, 0.948, 5.538], [-3.226, 3.713, 5.524], [-1.601, 6.557, 5.504], [3.233, 3.73, 5.579], [-0.005, 3.729, 5.568], [3.259, 3.612, 7.512], [0.059, 3.779, 7.506], [-1.633, 6.541, 7.478], [-3.298, 3.834, 7.484], [-4.867, 6.512, 7.522], [-3.235, 5.66, 7.944], [0.009, 5.622, 8.127], [1.61, 2.789, 8.214], [-1.594, 2.713, 8.223], [4.859, 2.795, 8.265], [-3.02, 3.986, 10.123], [-1.71, 2.976, 10.018], [-0.082, 5.91, 10.084], [1.597, 2.743, 10.131], [-1.44, 7.99, 10.158], [-0.248, 3.854, 10.389], [2.703, 4.312, 10.903], [0.606, 1.341, 11.124], [-3.146, 7.487, 11.201], [-2.951, 5.664, 12.146], [-0.504, 7.01, 12.282], [3.02, 3.059, 12.579], [-0.738, 4.458, 12.766], [0.828, 1.761, 12.818], [-3.166, 3.069, 12.871], [-1.398, 8.192, 14.321], [-3.777, 6.794, 14.399], [-1.076, 2.179, 14.465], [1.352, 3.616, 14.512], [-2.432, 4.59, 14.724], [-0.063, 5.954, 14.743], [0.761, 1.753, 16.449], [3.208, 3.169, 16.464], [-0.594, 4.121, 16.479], [-3.016, 2.733, 16.478], [-1.944, 6.46, 16.481], [-4.386, 5.047, 16.456], [-2.482, 4.581, 18.394], [-0.046, 5.98, 18.395], [-3.848, 6.942, 18.388], [-6.27, 5.544, 18.391], [1.321, 3.612, 18.377], [-1.106, 2.21, 18.38], [0.761, 1.771, 20.281], [3.187, 3.17, 20.268], [-0.601, 4.136, 20.29], [-3.032, 2.734, 20.28], [-1.92, 6.417, 20.286], [-4.348, 5.018, 20.296]]}, "structure_relaxed_in_r2scan": {"lattice_angstrom": [[4.858, 2.805, 0.0], [-6.478, 5.61, 0.0], [3.356, -0.482, 37.448]], "species": ["V", "V", "Pt", "Pt", "Pt", "Pt", "V", "V", "Pt", "Pt", "Pt", "Pt", "O", "O", "Zn", "Zn", "Zn", "Zn", "O", "O", "Zn", "O", "O", "Zn", "Zn", "O", "Zn", "Zn", "Zn", "O", "O", "O", "O", "Zn", "Zn", "Zn", "Zn", "Zn", "O", "O", "O", "O", "O", "Zn", "Zn", "Zn", "Zn", "Zn", "O", "O", "O", "O", "O", "Zn", "Zn", "Zn", "Zn", "Zn", "O", "O", "O", "O", "O", "Zn", "Zn", "Zn", "Zn", "Zn", "O", "O", "O", "O", "O", "Zn", "Zn", "Zn", "Zn", "Zn", "O", "O", "O", "O", "O", "Zn", "Zn", "Zn", "Zn", "Zn", "O", "O", "O", "O", "O", "O", "V", "Zn", "Zn", "Zn", "O", "O", "O", "O", "Zn", "Zn", "V", "Pt", "V", "Pt", "Pt", "Pt", "Pt", "Pt", "V", "V", "V", "V", "Pt", "Pt", "Pt", "Pt", "V", "V", "Pt", "Pt", "Pt", "Pt", "V", "V", "Pt", "Pt", "Pt", "Pt"], "cartesian_positions_angstrom": [[-3.427, 6.467, -15.259], [-0.97, 7.838, -15.26], [-2.04, 4.098, -15.257], [0.39, 5.498, -15.236], [-0.727, 1.808, -15.249], [1.697, 3.212, -15.233], [2.291, 5.078, -13.438], [-0.137, 3.674, -13.379], [-3.95, 4.584, -13.346], [-1.535, 5.98, -13.357], [1.162, 1.305, -13.354], [3.601, 2.715, -13.346], [-1.338, 2.98, -12.159], [1.054, 4.36, -11.947], [0.019, 6.112, -11.266], [2.051, 2.587, -11.264], [-3.125, 5.682, -11.118], [-6.369, 5.69, -11.118], [1.668, 0.963, -10.217], [-1.58, 6.59, -10.218], [-2.115, 2.53, -10.483], [-3.325, 3.885, -10.068], [3.312, 3.608, -10.069], [-4.851, 6.542, -8.285], [-1.624, 6.563, -8.286], [-1.668, 2.784, -7.559], [-3.306, 3.825, -8.122], [3.273, 3.65, -8.123], [-0.018, 3.736, -7.736], [1.61, 2.784, -7.507], [-0.029, 5.622, -7.508], [-6.419, 5.596, -7.518], [-3.227, 5.678, -7.518], [-3.234, 5.636, -5.559], [-1.66, 2.784, -5.524], [-0.02, 5.65, -5.504], [0.022, -0.004, -5.559], [1.642, 2.772, -5.503], [1.623, 0.924, -4.894], [-3.243, 3.757, -4.916], [-1.629, 6.558, -4.894], [3.248, 3.732, -4.916], [-0.01, 3.737, -4.952], [1.619, 0.935, -2.929], [-3.239, 3.74, -2.929], [-1.619, 6.545, -2.929], [3.239, 3.74, -2.929], [0.0, 3.74, -2.929], [-3.239, 5.61, -2.296], [-1.619, 2.805, -2.296], [0.0, 5.61, -2.296], [0.0, 0.0, -2.296], [1.619, 2.805, -2.296], [-3.239, 5.61, -0.316], [-1.619, 2.805, -0.316], [0.0, 5.61, -0.316], [0.0, 0.0, -0.316], [1.619, 2.805, -0.316], [1.619, 0.935, 0.316], [-3.239, 3.74, 0.316], [-1.619, 6.545, 0.316], [3.239, 3.74, 0.316], [0.0, 3.74, 0.316], [1.619, 0.935, 2.296], [-3.239, 3.74, 2.296], [-1.619, 6.545, 2.296], [3.239, 3.74, 2.296], [0.0, 3.74, 2.296], [-3.239, 5.61, 2.929], [-1.619, 2.805, 2.929], [0.0, 5.61, 2.929], [0.0, 0.0, 2.929], [1.619, 2.805, 2.929], [-3.237, 5.616, 4.946], [-1.604, 2.786, 4.902], [0.011, 5.598, 4.903], [0.007, 0.006, 4.894], [1.624, 2.799, 4.901], [1.597, 0.951, 5.534], [-3.214, 3.709, 5.503], [-1.588, 6.561, 5.489], [3.238, 3.729, 5.579], [0.003, 3.722, 5.565], [3.263, 3.621, 7.529], [0.064, 3.751, 7.519], [-1.599, 6.554, 7.482], [-3.26, 3.813, 7.482], [-4.848, 6.513, 7.54], [-3.205, 5.65, 7.874], [0.038, 5.607, 8.086], [1.626, 2.784, 8.23], [-1.57, 2.71, 8.237], [4.874, 2.803, 8.247], [-3.011, 3.989, 10.08], [-1.707, 2.988, 10.044], [-0.096, 5.946, 10.042], [1.605, 2.747, 10.16], [-1.451, 8.004, 10.171], [-0.268, 3.914, 10.391], [2.635, 4.343, 10.945], [0.533, 1.382, 11.101], [-3.162, 7.503, 11.167], [-2.95, 5.73, 12.205], [-0.476, 6.985, 12.258], [3.016, 3.113, 12.578], [-0.763, 4.449, 12.768], [0.785, 1.74, 12.813], [-3.157, 3.029, 12.857], [-1.408, 8.191, 14.298], [-3.81, 6.835, 14.414], [-1.078, 2.169, 14.505], [1.34, 3.61, 14.52], [-2.459, 4.59, 14.696], [-0.057, 5.956, 14.716], [0.758, 1.757, 16.455], [3.192, 3.169, 16.459], [-0.608, 4.133, 16.473], [-3.027, 2.736, 16.464], [-1.952, 6.462, 16.452], [-4.396, 5.047, 16.438], [-2.489, 4.579, 18.382], [-0.057, 5.979, 18.381], [-3.849, 6.925, 18.381], [-6.276, 5.528, 18.38], [1.318, 3.61, 18.358], [-1.112, 2.207, 18.362], [0.751, 1.765, 20.293], [3.184, 3.169, 20.276], [-0.606, 4.126, 20.27], [-3.031, 2.724, 20.272], [-1.925, 6.419, 20.287], [-4.358, 5.013, 20.289]]}}], "notes_on_the_results": {"notes": ["in cells 1, 2 and 3 one or more of the contact's atoms have at least four O neighbours, as in their oxide, which the mixed layer's thickness can miss; the barrier is that of this reacted interface", "in cell 1 the two interfaces together hold much more O than the semiconductor's formula gives, as the search could add and remove atoms; a real contact with less O to draw on could have another barrier", "at electron barriers under 0.37 eV the Fermi level is inside r²SCAN's own conduction band, whose electrons may hold the barrier up", "in all of its cells the two crystals have mixed, so the interface isn't abrupt: the barrier there is that of the mixed layer found, and not of the contact's own crystal and face, and the interface energy includes the heat of that reaction, as far as this thin cell and short search let it go", "the search could add or remove atoms at the chemical potentials given, as if from a reservoir, and the interface energy includes what that gained; had the two crystals been their only source, with pure elements left over, the same cells would give 1.69 J/m², or less if those elements reacted in turn"]}, "run_times": ["structure search with the learned potential PET-MAD, 7 runs (132 to 204 atoms): 463 to 1,020 s each on 16 vCPUs (AMD EPYC, Intel Xeon).", "r²SCAN relaxation in our DFT code, 3 runs (132 to 192 atoms): 279 to 1,308 s each on 16 vCPUs (Intel Xeon).", "r²SCAN single point in our DFT code (192 atoms): 2,115 s on 16 vCPUs (Intel Xeon).", "r²SCAN single point in our DFT code, 2 runs (132 to 136 atoms): 208 to 304 s each on 16 vCPUs (Intel Xeon)."]}